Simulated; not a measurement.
{"formula": "Cs2SO4", "space_group": "Pnma", "property": "point defect", "of": {"defect": "interstitial H"}, "method": {"name": "r²SCAN supercell at one k-point, searched from several starting structures in PBEsol, corrected for its size, and set against HSE06's band edges", "program": "VASP 6.6.1, with our DFT code for the band edges and the permittivity, and pydefect 0.10.1 for the correction"}, "notes": ["Charges from +1 to −1 were calculated, in a supercell of 56 atoms whose images lie 10.4 Å apart. There, at one mean-value k-point, away from Γ, VASP relaxed eleven defect structures with PBEsol, and then, with r²SCAN, the best at each charge that the defect held. A relaxation stops, often at its first step in the second functional, once it is predicted to gain under 4 meV more in the first or 8 meV in the second, and that gain is counted. One that runs out of steps may have up to 50 meV left. The size correction (after Kumagai and Oba) uses a static permittivity of 6.4 to 7.0 by axis.", "Only its likeliest places were calculated, so a lower one may have been missed. Only the nearest neighbours are listed, so longer bonds may be left out. HSE06 often makes so wide a gap too narrow, by a few tenths of an eV or, in the widest, by over 2 eV, so levels may lie further from one edge or both than is given, and one just inside the true gap may be missed. The edges' error also passes into the formation energies of charged states, and of those with a shallow or localised carrier.", "The remaining notes are on the crystal's structure and ground state.", "The gap in r²SCAN is typically 20 to 30% too narrow, by our tests."], "caution": "The crystal's structure or ground state is in some doubt; see the notes after the results.", "values": {"host_band_gap_eV": 7.02, "stable_charges": [1, -1], "transition_levels": [{"charges": "+1/-1", "above_valence_band_eV": 4.04, "below_conduction_band_eV": 2.98}], "formation_energy_with_fermi_level_at_valence_band_top_eV": {"+1": -1.62, "0": 3.36, "-1": 6.46}, "formation_energy_with_fermi_level_in_mid_gap_eV": 1.89, "growth_for_these_energies": {"favours_the_defect": "most", "chemical_potentials_from_elements_at_0_K_eV": {"H": -0.71}, "in_equilibrium_with": ["H₂ gas at 1000 K and 1 bar"]}}, "structure": {"cell": {"a": 8.279, "b": 6.259, "c": 10.962}, "sites": [["Cs", "4c", 0.0121, 0.25, 0.1982], ["Cs", "4c", 0.3264, 0.25, 0.9086], ["S", "4c", 0.2587, 0.25, 0.5828], ["O", "4c", 0.2026, 0.25, 0.4536], ["O", "4c", 0.4376, 0.25, 0.5881], ["O", "8d", 0.1949, 0.056, 0.6448]], "relaxed_in": "r²SCAN", "starting_structure": "a measured one from the Crystallography Open Database"}, "ground_state": {"method": "r²SCAN", "program": "our DFT code", "energy_above_hull_meV_per_atom": 0, "magnetic_order": "none"}, "notes_on_the_results": {"notes": ["Aligned by the mean electrostatic potential, HSE06's valence-band top lies 0.84 eV below r²SCAN's, and its conduction-band bottom 0.15 eV above r²SCAN's, whose gap is 6.03 eV with the supercell's settings. Unless it is said below, a deep level stays put while those edges move, so its depth changes by that edge's shift.", "The level (+1/−1) takes more than one electron at once (negative U), and there the charge 0 lies 0.94 eV higher.", "At a charge of +1, it has 1 O at 1.08 Å, and one O atom has moved 1.0 Å towards it. At a charge of −1, it has 1 O at 0.97 Å, and one O atom has moved 1.3 Å towards it.", "In r²SCAN the lowest state at a charge of −1 came from the proton's own structure, and lies 1.18 eV below the best from the other starting structures.", "H is bonded at −1 as it is at +1, so it isn't a hydride there, and the two electrons are on the host.", "H₂ is taken as no richer than at 1000 K and 1 bar, and all else is at 0 K. Steam and hydrogen's other gaseous compounds are counted only as solids at 0 K, so in a crystal that hydrogen reduces easily the true formation energy is higher. With the Fermi level less than 1.62 eV above the valence-band top, or less than 0.56 eV below the conduction-band bottom, its energy is below zero, so it would form until it had pushed the Fermi level back.", "The remaining notes are on the crystal's structure and ground state.", "Learned potentials relaxed some other structures of this formula and put them higher, and DFT didn't calculate them, so one may still be lower."], "on_the_method": {"known_error": "This sort of defect wasn't checked systematically, but donors' levels deeper than 0.1 eV were 0.4 eV from measured ones on average, and anion vacancies' 0.6 eV; formation energies were 0.5 eV off for Schottky and Frenkel pairs, nearly all in halides, and a like calculation of neutral oxygen vacancies was 0.8 eV off."}}, "run_times": {"this_property": ["Our DFT code, r²SCAN single point (28 atoms, 24 k-points): 21 s on 4 vCPUs (Intel Xeon).", "Our DFT code, HSE06 single point with band energies (28 atoms, 12 k-points, bands at 1 k-point): 99 s on 16 vCPUs (Intel Xeon).", "Our DFT code, r²SCAN single point with band energies (28 atoms, 54 k-points, bands at 4 k-points): 9 s on 16 vCPUs (AMD EPYC).", "Our DFT code, r²SCAN DFPT Γ-point phonons, permittivity and Born charges with their ground state (28 atoms, 24 k-points, further k-points of its own for the field's response): 76 s on 16 vCPUs (AMD EPYC).", "pydefect, finite-size charge corrections, 12 runs: 2 to 3 s each on 4 vCPUs (AMD EPYC), summing to 33 s.", "Its runs, timed or not, include those on the perfect crystal, and any on an element, but not those behind its hull of competing phases."]}}